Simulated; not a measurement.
{"formula": "SrSiO3", "space_group": "P2_1/c", "property": "relaxed structure and formation energy", "method": {"name": "r²SCAN", "program": "dft", "known_error": "On oxides and halides in our tests, it missed measured formation enthalpies by 0.07 eV per atom and volumes by 1% on average. Its competing phases and elements may have used any of our builds. Put on one zero, their energies agreed within 0.13 meV per atom in nine of ten, but about one magnetic run in fifty ended in another state."}, "notes": ["A learned potential took the relaxation's first steps, and DFT finished it. No distortion of lower symmetry was looked for, except any that an order of spins or orbitals brings, so the crystal may be unstable against one.", "The hull is built from a list of measured and predicted phases of these elements, in the same method. Most of those were relaxed by a learned potential and then loosely by DFT, which in a few left the potential's cell as it was.", "A label such as Sr1 counts that element's sites, in the structure's order.", "The measured crystal that matches it was made under high pressure, and may be only metastable at normal pressure.", "The formation energy is relative to fcc Sr (ferromagnetic in r²SCAN, unlike the real metal; the moments lower that metal by about 8 meV per Sr atom), diamond Si and O₂ molecules.", "A real form can lie above another if it is made at high pressure or temperature. DFT can also misrank two forms, as r²SCAN puts rutile above anatase, and hcp Co above bcc.", "The gap in r²SCAN is typically 20 to 30% too narrow, by our tests."], "values": {"formation_energy_eV_per_atom": -3.245, "energy_above_hull_meV_per_atom": 26, "cohesive_energy_eV_per_atom": 6.24, "band_gap_eV": 5.48, "gap_is_direct": false, "least_direct_gap_eV": 5.5, "density_g_per_cm3": 3.98, "volume_Å3_per_atom": 13.65, "magnetic_order": "none", "dimensions_of_bonding": 3, "is_polar": false, "nearest_neighbours_Å": {"Si–O": 1.59, "Sr–O": 2.44}, "neighbours": {"Sr1": "8 O at 2.50 to 3.05 Å", "Sr2": "8 O at 2.44 to 3.07 Å [1 more O at 3.33 Å]", "Si1 and Si2": "4 O at 1.59 to 1.69 Å [SiO₄ tetrahedron, angles 104 to 117°]", "O1, O2 and O5": "1 Si at 1.59 to 1.60 Å and 3 Sr at 2.50 to 2.77 Å", "O3": "2 Si at 1.68 and 1.69 Å (136° apart) and 3 Sr (1 at 2.71, 1 at 3.06 and 1 at 3.07 Å)", "O4": "2 Si at 1.65 and 1.66 Å (133° apart) and 1 Sr at 2.64 Å", "O6": "1 Si at 1.59 Å and 3 Sr (1 at 2.44, 1 at 2.50 and 1 at 3.05 Å)"}, "shortest_distances_of_other_pairs_Å": {"Si–Si": 3.04, "Sr–Si": 3.23, "Sr–Sr": 3.66}, "lowest_mixture_of_other_formulas": [{"formula": "Sr2SiO4", "space_group": "P2_1/c", "share_of_atoms": 0.7, "formation_energy_eV_per_atom": -3.296, "structure_is_from": "the Materials Project"}, {"formula": "SiO2", "space_group": "P3_221", "share_of_atoms": 0.3, "formation_energy_eV_per_atom": -3.021, "structure_is_from": "the Materials Project"}], "energy_above_that_mixture_meV_per_atom": -31}, "measured": ["Measured at an unlisted temperature: a = 7.452 Å, b = 6.066 Å, c = 13.479 Å and β = 117.09° (Machida et al., Inorganic Chemistry, 1982; COD 9016558). That crystal was made under high pressure. The relaxed volume is 0.7% larger. In the measured cell, the relaxed fractional coordinates put every atom within 0.05 Å of its measured place.", "Measured on SrSiO3 (hexagonal Sr3Si3O9): density 3.65 g/cm³ (single crystal).", "Measured on SrSiO3 (monoclinic, C2/c): density 3.65 g/cm³.", "Measured on SrSiO3 (C2/c): formation enthalpy -1633.9 kJ/mol (298 K).", "Measured on SrSiO3 (C2/c): formation enthalpy -371.2 kcal/mol (single crystal, 298 K).", "Measured on SrSiO3 (C2/c): volume 14.92 Å³/atom (293 K, diffraction).", "Measured on SrSiO3 (C2/c): volume 14.87 Å³/atom (293 K, diffraction)."], "structure": {"cell": {"a": 7.476, "b": 6.079, "c": 13.487, "beta": 117}, "sites": [["Sr", "4e", 0.2151, 0.0994, 0.1256], ["Sr", "4e", 0.2565, 0.5907, 0.3404], ["Si", "4e", 0.1586, 0.0881, 0.4081], ["Si", "4e", 0.4505, 0.6498, 0.1183], ["O", "4e", 0.0122, 0.6163, 0.8529], ["O", "4e", 0.0564, 0.176, 0.8997], ["O", "4e", 0.3072, 0.0898, 0.3441], ["O", "4e", 0.318, 0.0596, 0.5422], ["O", "4e", 0.3979, 0.629, 0.5471], ["O", "4e", 0.4333, 0.6737, 0.2312]], "relaxed_in": "r²SCAN", "before_relaxation": {"source": "a measured one from the Crystallography Open Database", "space_group": "P2_1/c", "cell": {"a": 7.452, "b": 6.066, "c": 13.479, "beta": 117.09}, "sites": [["Sr", "4e", 0.2147, 0.1017, 0.1261], ["Sr", "4e", 0.2567, 0.5897, 0.3404], ["Si", "4e", 0.158, 0.09, 0.408], ["Si", "4e", 0.451, 0.647, 0.117], ["O", "4e", 0.005, 0.614, 0.851], ["O", "4e", 0.054, 0.171, 0.9], ["O", "4e", 0.311, 0.09, 0.346], ["O", "4e", 0.314, 0.061, 0.539], ["O", "4e", 0.4, 0.627, 0.548], ["O", "4e", 0.433, 0.672, 0.233]]}}, "notes_on_the_results": {"notes": ["Its formula gives only the ratio of its atoms. Judged by their distances, some form Si4O12 groups.", "Through its 8 O, Sr1 shares edges with 6 Sr and 3 Si, and corners with 2 Sr and 4 Si. Through its 8 O, Sr2 shares edges with 6 Sr and 3 Si, and corners with 4 Sr and 4 Si. Through its 4 O, each Si shares edges with 3 Sr, and corners with 4 Sr and 2 Si (Si–O–Si 133 to 136°).", "The crystal lies 26 meV per atom above another structure of this formula, a measured one (COD 2006166) in space group C2/c. That structure has a formation energy of −3.271 eV per atom and 14.9 Å³ per atom, and is listed with 30 atoms in its primitive cell. On its own mesh of k-points, that structure's gap is 5.3 eV in r²SCAN.", "The relaxed crystal is itself among the listed phases, one from the Materials Project, and the Materials Project or the COD lists a sample in its space group.", "No moments survive from a start with parallel spins.", "The band gap is indirect, from the zone-boundary point k = (0.5, 0, 0) to Γ. The least direct gap lies at Γ. Here k is in the reciprocal axes of the conventional cell."]}, "run_times": {"relaxation_and_ground_state": ["The learned potential PET-MAD, first guess at the structure, which DFT may not use (40 atoms): 10 s on 4 vCPUs (AMD EPYC).", "r²SCAN single point, 2 runs (40 atoms): 11 s (18 k-points, spin-polarised) and 17 s (72 k-points) on 16 vCPUs (AMD EPYC).", "r²SCAN relaxation (40 atoms, 18 k-points, 5 steps): 14 s on 16 vCPUs (AMD EPYC).", "r²SCAN single point with band energies, 2 runs (40 atoms, 18 k-points): 10 s (bands at 20 k-points) and 28 s (bands at 72 k-points) on 16 vCPUs (AMD EPYC).", "Together these used 22 vCPU-minutes."]}}